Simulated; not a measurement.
{"formula": "Ca2Sb2S5", "space_group": "P2_1/c", "property": "spin–orbit splittings at the band edges", "method": {"name": "r²SCAN with spin–orbit coupling", "program": "dft", "known_error": "In our tests on 11 semiconductors with no atom heavier than tellurium, r²SCAN's split-off energies were typically 5% under the measured ones (in Carrier and Wei, arXiv:cond-mat/0403409), while its gaps are usually too narrow, and its spin splittings have had only one test against measurement (Sakano et al., arXiv:1205.3005)."}, "notes": ["The bands, and so the gap, were made self-consistent with spin–orbit coupling, with no atom moved.", "The crystal has an inversion, which with time reversal keeps every level twofold, so no band's spins are split.", "Coordinates of k are in the reciprocal axes of the conventional cell.", "The remaining notes are on the crystal's structure and ground state.", "The gap in r²SCAN+rVV10 is typically 20 to 30% too narrow, by our tests."], "values": {"r²SCAN_gap_without_the_coupling_eV": 1.77, "r²SCAN_gap_with_the_coupling_eV": 1.72, "valence_top_at": "near k = (0.29, 0.48, 0)", "conduction_bottom_at": "near k = (0.48, 0.49, 0)", "valence_spin_splitting_meV": 0, "valence_spin_splitting_coefficient_α_eV_Å": 0, "conduction_spin_splitting_meV": 0, "conduction_spin_splitting_coefficient_α_eV_Å": 0}, "structure": {"cell": {"a": 15.04, "b": 5.689, "c": 11.33, "beta": 111.17}, "sites": [["Ca", "4e", 0.1059, 0.2211, 0.3068], ["Ca", "4e", 0.3342, 0.231, 0.1672], ["Sb", "4e", 0.124, 0.7421, 0.5721], ["Sb", "4e", 0.3846, 0.6596, 0.9467], ["S", "4e", 0.0976, 0.7225, 0.2754], ["S", "4e", 0.1209, 0.191, 0.0633], ["S", "4e", 0.2983, 0.7309, 0.1581], ["S", "4e", 0.3044, 0.2206, 0.4033], ["S", "4e", 0.4998, 0.0111, 0.6534]], "relaxed_in": "r²SCAN+rVV10", "starting_structure": "a measured one from the Crystallography Open Database"}, "ground_state": {"method": "r²SCAN+rVV10", "program": "dft", "energy_above_hull_meV_per_atom": 1, "magnetic_order": "none"}, "notes_on_the_results": {"notes": ["Without the coupling, neither edge is a threefold level that lies clear of the other bands, so no split-off energy is given."]}, "run_times": {"this_property": ["r²SCAN single point (36 atoms, 12 k-points): 28 s on 4 vCPUs (AMD EPYC).", "r²SCAN single point (36 atoms, 48 k-points): 23 s on 16 vCPUs (AMD EPYC).", "r²SCAN single point with band energies, 6 runs (36 atoms, 12 k-points): from 13 s (bands at 10 k-points) to 52 s (bands at 60 k-points) on 16 vCPUs (AMD EPYC), summing to 2.6 min.", "r²SCAN+SOC single point with band energies (36 atoms, 12 k-points, with a search for the band edges over many further k-points): 80 s on 16 vCPUs (AMD EPYC).", "Together these used 72 vCPU-minutes."]}}